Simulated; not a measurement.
{"formula": "RbMnPuCl6", "space_group": "P-31c", "property": "relaxed structure and formation energy", "method": {"name": "r²SCAN+U (U = 1.7 eV on Mn and 1 eV on Pu)", "program": "dft", "known_error": "On 18 oxides and halides of Np and Pu in our tests, each left out of the fit of its elements' energies, it missed measured formation enthalpies by 0.04 eV per atom on average, but, partly against estimated enthalpies, it put some halides 0.05 to 0.27 too low."}, "notes": ["A learned potential took the relaxation's first steps, and DFT finished it. No distortion of lower symmetry was looked for, except any that an order of spins or orbitals brings, so the crystal may be unstable against one.", "The values with spin–orbit coupling rest on a further run, with no atom moved and the spins started along c. All the others leave it out.", "The hull is built from a list of measured and predicted phases of these elements, in the same method. Most of those were relaxed by a learned potential and then loosely by DFT, which in a few left the potential's cell as it was.", "The energies of the metals with a U, and of O₂, F₂ and Cl₂, each have a shift that is fitted to measured formation enthalpies.", "The density takes Pu's mass number as 244.", "The formation energy is relative to bcc Rb, Mn's fitted energy, Pu's fitted energy and Cl₂'s fitted energy.", "Our list of phases has no other structure of this formula, so none was compared.", "The moments on plutonium are the spins alone, without the orbital moment, which opposes the spin and is usually as large or larger. The real moments on plutonium, and their order, may be quite different, or they may vanish. With five 5f electrons plutonium's real moment is about 1 μB at most, and with six it is zero, so a larger spin here doesn't mean a larger real moment.", "Plutonium has no stable isotope, so this crystal is radioactive.", "The formation energy isn't corrected for spin–orbit coupling.", "In our tests on five chlorides and bromides, the gap in r²SCAN with a U was up to 1.5 eV too narrow.", "With spin–orbit coupling a gap in r²SCAN+U is usually too narrow, so it needn't be nearer the real one than the gap without.", "r²SCAN+U can choose the wrong magnetic order, or give one to a crystal that really has none."], "caution": "Some of these results are doubtful; see the notes after them.", "structure": {"cell": {"a": 6.913, "c": 14.297}, "sites": [["Rb", "2b", 0, 0, 0], ["Mn", "2c", "1/3", "2/3", 0.25], ["Pu", "2d", "2/3", "1/3", 0.25], ["Cl", "12i", 0.0195, 0.3796, 0.1459]], "relaxed_in": "r²SCAN+U (U = 1.7 eV on Mn and 1 eV on Pu)", "before_relaxation": {"source": "a calculated one from the Alexandria database", "space_group": "P-31c", "cell": {"a": 6.953, "c": 14.438}, "sites": [["Rb", "2b", 0, 0, 0], ["Mn", "2c", "1/3", "2/3", 0.25], ["Pu", "2d", "2/3", "1/3", 0.25], ["Cl", "12i", 0.0196, 0.3829, 0.1477]]}}, "values": {"formation_energy_eV_per_atom": -2.142, "energy_above_hull_meV_per_atom": 22, "band_gap_eV": 2.0, "gap_is_direct": true, "least_direct_gap_eV": 2.0, "density_g_per_cm3": 3.35, "volume_Å3_per_atom": 32.88, "magnetic_order": "antiferromagnetic", "kind_of_order_is_decided_in_this_method": true, "net_moment_μB_per_formula_unit": 0.0, "band_gap_with_spin_orbit_eV": 1.86, "dimensions_of_bonding": 3, "is_polar": false, "nearest_neighbours_Å": {"Mn–Cl": 2.56, "Pu–Cl": 2.74, "Rb–Cl": 3.3}, "neighbours": {"Rb": "6 Cl at 3.30 Å [RbCl₆ octahedron, angles 84 to 96°]", "Mn": "6 Cl at 2.56 Å [MnCl₆ octahedron, angles 86 to 96°]", "Pu": "6 Cl at 2.74 Å [PuCl₆ octahedron, angles 79 to 96°]", "Cl": "1 Mn at 2.56 Å, 1 Pu at 2.74 Å and 1 Rb at 3.30 Å"}, "shortest_distances_of_other_pairs_Å": {"Mn–Pu": 3.99}, "lowest_mixture_of_other_formulas": [{"formula": "Rb2PuCl5", "space_group": "Pnma", "share_of_atoms": 0.444, "formation_energy_eV_per_atom": -2.41, "structure_is_from": "the Materials Project"}, {"formula": "MnCl2", "space_group": "R-3m", "share_of_atoms": 0.333, "formation_energy_eV_per_atom": -1.637, "structure_is_from": "the Materials Project"}, {"formula": "PuCl3", "space_group": "P6_3/m", "share_of_atoms": 0.222, "formation_energy_eV_per_atom": -2.461, "structure_is_from": "the Materials Project"}], "energy_above_that_mixture_meV_per_atom": 22}, "notes_on_the_results": {"notes": ["Through its 6 Cl, Mn shares edges with 3 Pu. Through its 6 Cl, Pu shares edges with 3 Mn. That count leaves out Rb.", "An order of the f orbitals shifts atoms by up to 0.02 Å, which is averaged out in the structure that is given.", "Occupations of the d and f shells' natural orbitals, out of 1 for each spin, with U = 1.7 eV on Mn and 1 eV on Pu: Mn, majority 1.00 × 5 and minority 0.09 × 2, 0.02 × 3; Pu, majority 1.00, 0.99 × 4, 0.07, 0.06 and minority 0.05, 0.04, 0.03, 0.02, 0.01 × 2, 0.00. These 5f orbitals are found without spin–orbit coupling, which would mix them, so the real states are combinations of them.", "The electrons with a U may settle in several states, and this is the lowest that a search found in this cell. The orbitals with a U have less symmetry than the starting structure, and the atoms were free to follow.", "The band gap is direct, at M."]}, "run_times": {"relaxation_and_ground_state": ["The learned potential PET-OMat, first guess at the structure, which DFT may not use (18 atoms): 9 s on 4 vCPUs (AMD EPYC).", "r²SCAN+U single point, 16 runs (18 atoms, spin-polarised): from 26 s (8 k-points, light settings) to 7.0 min (32 k-points) on 4 vCPUs (Intel Xeon), summing to 30 min.", "r²SCAN+U single point, 16 runs (spin-polarised): from 15 s (36 atoms, 9 k-points, light settings) to 6.2 min (18 atoms, 32 k-points) on 16 vCPUs, summing to 17 min.", "r²SCAN+U search for the lowest filling of the orbitals, 3 runs (18 atoms, 9 k-points, spin-polarised, light settings): 55 s to 17 min each on 4 vCPUs (Intel Xeon), summing to 33 min.", "r²SCAN+U single point, with its SCF unconverged (18 atoms, 32 k-points, spin-polarised): 13 min on 4 vCPUs (Intel Xeon).", "r²SCAN+U relaxation, 6 runs (18 atoms, spin-polarised): from 83 s (75 k-points, 2 steps) to 5.1 min (32 k-points, 7 steps) on 16 vCPUs, summing to 20 min.", "r²SCAN+U single point with band energies, 3 runs (18 atoms, spin-polarised): from 63 s (12 k-points, bands at 9 k-points) to 4.5 min (75 k-points, bands at 57 k-points) on 16 vCPUs, summing to 7.0 min.", "r²SCAN+U+SOC single point with band energies (18 atoms, 12 k-points, bands at 9 k-points): 3.1 min on 16 vCPUs (AMD EPYC).", "r²SCAN+U+SOC single point with band energies (18 atoms, 12 k-points, with a search for the band edges over many further k-points): 28 min on 32 vCPUs (Intel Xeon).", "Together these used 32 vCPU-hours."]}}